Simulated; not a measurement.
{"formula": "In2Se3", "space_group": "Cc", "property": "point defect", "of": {"defect": "Se vacancy", "site": ["Se", "4a", 0.1249, 0.4243, 0.3517]}, "method": {"name": "r²SCAN+rVV10 supercell at one k-point, searched from several starting structures in PBEsol, corrected for its size, and set against HSE06's band edges", "program": "VASP 6.6.1, with our DFT code for the band edges and the permittivity, and pydefect 0.10.1 for the correction", "known_error": "Seven anion vacancies' levels were 0.6 eV from measured ones on average; formation energies were 0.5 eV off for Schottky and Frenkel pairs, nearly all in halides, and a like calculation of neutral oxygen vacancies was 0.8 eV off."}, "notes": ["Charges from +2 to −2 were calculated, in a supercell of 50 atoms whose images lie 11.6 Å apart. There, at one mean-value k-point, away from Γ, VASP relaxed 16 defect structures with PBEsol, and then, with r²SCAN+rVV10, the best at each charge that the defect held. A relaxation stops, often at its first step in the second functional, once it is predicted to gain under 4 meV more in the first or 8 meV in the second, and that gain is counted. One that runs out of steps may have up to 50 meV left. The size correction (after Kumagai and Oba) uses a static permittivity of 9.7 to 13.5 by axis. Of two sites it is on the one that is lowest at a charge of +2, by 0.53 eV in PBEsol. Its other charges were started only there, and on another site its levels may differ.", "Only the nearest neighbours are listed, so longer bonds may be left out."], "caution": "Some of these results are doubtful; see the notes after them.", "values": {"host_band_gap_eV": 1.48, "stable_charges": [0], "transition_levels": [], "formation_energy_with_fermi_level_at_valence_band_top_eV": {"+2": 0.64, "+1": 1.43, "0": 0.55, "-1": 2.28, "-2": 4.07}, "formation_energy_with_fermi_level_in_mid_gap_eV": 0.55, "growth_for_these_energies": {"favours_the_defect": "most", "chemical_potentials_from_elements_at_0_K_eV": {"Se": -0.71}, "in_equilibrium_with": ["solid InSe from the Materials Project"]}, "opposite_growth": {"chemical_potentials_from_elements_at_0_K_eV": {"Se": 0.0}, "in_equilibrium_with": ["elemental Se"], "adds_to_formation_energy_eV": 0.71}}, "structure": {"cell": {"a": 7.093, "b": 12.275, "c": 7.077, "beta": 109.23}, "sites": [["In", "4a", 0, 0.0847, 0], ["In", "4a", 0.0281, 0.2558, 0.5036], ["Se", "4a", 0.1249, 0.4243, 0.3517], ["Se", "4a", 0.138, 0.2669, 0.8956], ["Se", "4a", 0.1781, 0.0801, 0.3912]], "relaxed_in": "r²SCAN+rVV10", "starting_structure": "a calculated one from the Alexandria database"}, "ground_state": {"method": "r²SCAN+rVV10", "program": "our DFT code", "energy_above_hull_meV_per_atom": 9, "magnetic_order": "none"}, "repeats": [{"of": "the study of a defect", "report": ["With r²SCAN+rVV10, our DFT code recomputed the charge states that are stable or nearly so, on VASP's structures, with its own PAW files and elemental energies. The conditions of growth, the permittivity and HSE06's shift of the band edges weren't recomputed. Our DFT code's orbitals weren't examined, so VASP's runs decide which states count, and which of them move with a band edge. VASP's values are in brackets. Counting from the valence-band top, it has no level in the gap. The defect's formation energy in mid-gap is 0.55 eV (0.55 eV).", "VASP finds no donor level, and the states that our DFT code repeated give none. VASP finds no acceptor level, and the states that our DFT code repeated give none.", "The repeat doesn't remove any doubt that the notes give."], "run_times": {"this_calculation": ["Our DFT code, r²SCAN+rVV10 single point, 4 runs (1 k-point): from 37 s (49 atoms) to 98 s (49 atoms, spin-polarised, charged cell) on 4 vCPUs (Intel Xeon), summing to 3.8 min.", "pydefect, finite-size charge corrections, 2 runs: 2 s each on 4 vCPUs (Intel Xeon).", "Our DFT code, r²SCAN+rVV10 single point with band energies, 2 runs (10 atoms, 4×4×4 k-mesh): 29 s (bands at 4 k-points) and 40 s (bands at 26 k-points) on 4 vCPUs (Intel Xeon).", "Together these used 20 vCPU-minutes."]}}], "notes_on_the_results": {"notes": ["Aligned by the mean electrostatic potential, HSE06's valence-band top lies 0.29 eV below r²SCAN+rVV10's, and its conduction-band bottom 0.19 eV above r²SCAN+rVV10's, whose gap is 1.00 eV with the supercell's settings. Unless it is said below, a deep level stays put while those edges move, so its depth changes by that edge's shift.", "The defect is neutral at every Fermi level, with no level in the gap. No positive state was found to be stable in the gap (though the crossing (+2/0) lies only 0.04 eV inside the valence band). No negative state was found to be stable in the gap (though the crossing (0/−1) lies only 0.25 eV inside the conduction band).", "At a charge of 0, its 2 nearest In (at first 2.52 Å away) move about 0.4 Å inwards.", "At a charge of +2 it or the atoms near it can rearrange, but the best such structure that was found misses being stable by 0.09 eV where it comes nearest: one In atom nearby moves 1.0 Å away from the site, and then has 3 Se at 2.53 to 2.57 Å, while one other In atom moves 1.0 Å away from the site.", "It didn't settle on every site, so a lower one may have been missed. Not every starting structure settled in the search for a distortion that traps an electron at a charge of +2, so a lower state at a charge of +1 may have been missed.", "These further numbers aren't settled. At a charge of +1 the search for a trapped electron found one that is bound by 0.53 eV, but without the electron that structure relaxes in PBEsol to 0.14 eV below the counted one at +2. The distortion that traps the electron costs 0.37 eV, so that its light would peak at 0.58 eV.", "The remaining notes are on the crystal's structure and ground state.", "The crystal lies 9 meV per atom above another structure of this formula, one built by analogy with a form of In₂S₃, in space group I4_1/amd.", "At its size, the gap in r²SCAN+rVV10 is typically 20 to 40% too narrow, by our tests, and can be under half the real one."]}, "run_times": {"this_property": ["Our DFT code, r²SCAN single point, 2 runs (10 atoms): 14 s (36 k-points) and 36 s (135 k-points) on 4 vCPUs (AMD EPYC).", "Our DFT code, r²SCAN single point with band energies, 2 runs (10 atoms, 36 k-points): 15 s (bands at 5 k-points) and 38 s (bands at 64 k-points) on 4 vCPUs (AMD EPYC).", "Our DFT code, HSE06 single point (10 atoms, 4×4×4 k-mesh): 2.8 min on 16 vCPUs (AMD EPYC).", "Our DFT code, r²SCAN single point with band energies (10 atoms, 4×4×4 k-mesh, bands at 4 k-points): 24 s on 4 vCPUs (AMD EPYC).", "Our DFT code, r²SCAN DFPT Γ-point phonons, permittivity and Born charges with their ground state (10 atoms, 100 k-points, further k-points of its own for the field's response): 2.2 min on 16 vCPUs (AMD EPYC).", "pydefect, finite-size charge corrections, 21 runs: 2 to 4 s each on 4 vCPUs (AMD EPYC), summing to 62 s.", "Its runs, timed or not, include those on the perfect crystal, and any on an element, but not those behind its hull of competing phases."]}}